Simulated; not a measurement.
{"formula": "Sc2SiO5", "space_group": "I4_1/amd", "property": "Seebeck coefficient against doping and temperature", "of": {"carriers": "electrons"}, "method": {"name": "Boltzmann equation at a constant relaxation time, on r²SCAN's bands with spin–orbit coupling", "program": "The DFT code and BoltzTraP2 26.3.1", "known_error": "In our only tests with gaps over 1 eV in r²SCAN, on three oxides and TiCoSb, whose gaps reach 2.2 eV, it fell short of all 14 measured coefficients, typically by a third."}, "notes": ["BoltzTraP2 interpolated the bands from 99 k-points that symmetry leaves distinct, and misses further points near the edges by about 3 meV.", "Each mass is that of one parabolic band with as many electrons and the same conductivity or Seebeck coefficient.", "The values without an axis are for grains of all orientations side by side.", "While one sign of carrier conducts, the coefficient depends on how the relaxation time changes with energy, and not on its length. The second set of values has scattering in proportion to the density of states, which in doped crystals missed measurements by more, nearly always falling short, and sometimes had the wrong sign.", "The highest power factor is sought among the dopings of 10¹⁷ to 10²¹ per cm³ that give the coefficient the carriers' own sign, and leave the Fermi level within 0.5 eV of the gap.", "Doping only moves the Fermi level in the static crystal's bands, which is crude at 10²¹ per cm³. Phonon drag and polarons are left out, and whether the crystal can be so doped or so heated isn't calculated.", "The remaining notes are on the crystal's structure and ground state.", "The gap in r²SCAN is typically 20 to 30% too narrow, by our tests."], "values": {"net_doping_per_cm3": [1e+18, 1e+19, 1e+20, 1e+21], "seebeck_coefficient_microvolt_per_K": {"300 K": [-465, -271, -104, -26], "600 K": [-556, -359, -174, -51], "900 K": [-611, -413, -222, -75]}, "seebeck_coefficient_with_scattering_by_density_of_states_microvolt_per_K": {"300 K": [-414, -223, -71, -8], "600 K": [-505, -309, -129, -18], "900 K": [-556, -359, -170, -29]}, "seebeck_coefficient_by_axis_microvolt_per_K": {"a": {"300 K": [-466, -272, -104, -26], "600 K": [-557, -360, -175, -52], "900 K": [-611, -414, -223, -76]}, "c": {"300 K": [-463, -269, -104, -25], "600 K": [-555, -358, -173, -50], "900 K": [-609, -412, -221, -72]}}, "conductivity_over_relaxation_time_1e18_per_ohm_m_s": {"300 K": [0.034, 0.34, 3.3, 27], "600 K": [0.033, 0.32, 3.2, 26], "900 K": [0.031, 0.31, 3.0, 25]}, "conductivity_over_relaxation_time_by_axis_1e18_per_ohm_m_s": {"a": {"300 K": [0.034, 0.34, 3.3, 27], "600 K": [0.032, 0.32, 3.2, 26], "900 K": [0.031, 0.31, 3.0, 25]}, "c": {"300 K": [0.035, 0.35, 3.3, 26], "600 K": [0.033, 0.33, 3.2, 26], "900 K": [0.031, 0.31, 3.0, 25]}}, "fermi_level_above_the_conduction_band_bottom_eV": {"300 K": [-0.08, -0.01, 0.09, 0.4], "600 K": [-0.21, -0.08, 0.06, 0.39], "900 K": [-0.36, -0.18, 0.02, 0.37]}, "conductivity_mass_in_electron_masses": {"300 K": [0.83, 0.83, 0.86, 1.1], "600 K": [0.86, 0.87, 0.89, 1.1], "900 K": [0.91, 0.91, 0.93, 1.1]}, "seebeck_mass_in_electron_masses": {"300 K": [0.8, 0.8, 0.81, 0.86], "600 K": [0.81, 0.82, 0.82, 0.86], "900 K": [0.83, 0.83, 0.83, 0.86]}, "highest_power_factor_over_relaxation_time_1e10_W_per_m_K2_s": {"300 K": 3.7, "600 K": 10, "900 K": 18}, "doping_at_that_power_factor_per_cm3": {"300 K": 7e+19, "600 K": 2e+20, "900 K": 3e+20}, "seebeck_coefficient_at_that_power_factor_microvolt_per_K": {"300 K": -130, "600 K": -135, "900 K": -141}, "gap_of_these_bands_eV": 3.23}, "structure": {"origin_choice": 2, "cell": {"a": 5.586, "c": 12.716}, "sites": [["Sc", "8c", 0, 0, 0], ["Si", "4b", 0, 0.25, 0.375], ["O", "4a", 0, 0.75, 0.125], ["O", "16h", 0, 0.0025, 0.3062]], "relaxed_in": "r²SCAN", "starting_structure": "a calculated one from the Alexandria database"}, "ground_state": {"method": "r²SCAN", "program": "dft", "energy_above_hull_meV_per_atom": 65, "magnetic_order": "none"}, "notes_on_the_results": {"notes": ["The bands have a gap of 3.23 eV, against a gap of 3.23 eV without spin–orbit coupling.", "Within 0.3 eV of their bottom, the conduction bands have minima at Γ (one valley).", "The remaining notes are on the crystal's structure and ground state.", "Another structure of this formula, one from the Materials Project in space group C2/c, lies 49 meV per atom below the crystal."]}, "run_times": {"this_property": ["r²SCAN+SOC single point with band energies, 2 runs (16 atoms, 75 k-points): 13 s (bands at 27 k-points) and 23 s (bands at 108 k-points) on 16 vCPUs (Intel Xeon).", "BoltzTraP2, band interpolation and Boltzmann transport (16 atoms, 12 bands, 99 irreducible k-points): 4 s on 4 vCPUs (AMD EPYC).", "BoltzTraP2, band interpolation and search for valleys (16 atoms, 12 bands, 99 irreducible k-points): 2 s on 4 vCPUs (AMD EPYC).", "Together these used 10 vCPU-minutes."]}}